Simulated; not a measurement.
{"formula": "CuInSnSe4", "space_group": "I-4", "property": "surface energy and band edges", "of": {"face": "(1 0 0)", "termination": "Se, with half a plane of Se at 0.17 Å and CuInSn at 1.63 Å beneath it as cut"}, "method": {"name": "r²SCAN+rVV10 on a slab, with HSE06 for the band edges that are marked so", "program": "dft", "known_error": "In our tests on ten faces, ionisation energies were on average 0.4 eV off in HSE06 and 0.8 in r²SCAN, and up to 1.1 and 1.7 too low (MgO), and seven faces' affinities 0.3 and 0.4 eV off on average, and up to 0.9 and 1.2; the surface energy is untested."}, "notes": ["The band edges are the crystal's own, and leave out the face's states in the gap.", "The cut isn't flat, but goes round some atoms.", "The cut breaks 3.1 Cu–Se (2.41 Å) and 3.1 In–Se (2.60 Å) bonds per nm², for the two new faces together.", "The slab is bare and stoichiometric. A learned potential (PET-OMat) chose its cut and starting positions, from which r²SCAN+rVV10 relaxed it, with its middle held. A reconstruction may have been missed.", "The values leave out spin–orbit coupling.", "The remaining notes are on the crystal's structure and ground state.", "r²SCAN+rVV10 puts Cu's and Ag's filled d levels too high, so such a compound's gap is typically 0.6 to 1.1 eV too narrow, and can close."], "values": {"surface_energy_J_per_m2": 0.55, "ionisation_energy_eV": 5.84, "electron_affinity_eV": 5.23, "ionisation_energy_hse06_eV": 6.32, "electron_affinity_hse06_eV": 5.05, "gap_at_face_eV": 0.4, "filled_surface_states_above_valence_top_eV": 0.21, "tensile_surface_stress_averaged_over_directions_N_per_m": 0.0, "outer_atoms_move_out_from_slab_middle_A": {"Se": -0.04}}, "structure": {"cell": {"a": 5.715, "c": 11.284}, "sites": [["Cu", "2a", 0, 0, 0], ["In", "2b", 0, 0, 0.5], ["Sn", "2c", 0, 0.5, 0.25], ["Se", "8g", 0.2154, 0.2548, 0.8693]], "relaxed_in": "r²SCAN+rVV10", "starting_structure": "a calculated one from the Materials Project", "slab": {"atoms": 42, "thickness_A": 17.1, "surface_cell": {"a": 5.72, "b": 11.28, "gamma": 90.0}}}, "ground_state": {"method": "r²SCAN+rVV10", "program": "dft", "energy_above_hull_meV_per_atom": 14, "magnetic_order": "none"}, "run_times": {"this_property": ["The learned potential PET-OMat, first guess at the structure, which DFT may not use (7 atoms): 8 s on 4 vCPUs (Intel Xeon).", "The learned potential PET-OMat, screening and relaxations of candidate slabs, 3 runs (at most 128 atoms): from 51 s (1 face) to 4.5 min (14 faces) on 16 vCPUs, summing to 6.5 min.", "r²SCAN+rVV10 relaxation in a fixed cell (28 atoms, 8 k-points, cell with vacuum, 6 steps): 2.4 min on 4 vCPUs (Intel Xeon 6975P-C).", "r²SCAN+rVV10 single point, 3 runs: from 16 s (7 atoms, 180 k-points) to 2.9 min (7 atoms, 1,040 k-points) on 4 vCPUs (Intel Xeon), summing to 4.8 min.", "r²SCAN+rVV10 single point (14 atoms, 650 k-points): 7 s on one H100 GPU.", "r²SCAN+rVV10 single point (14 atoms, 90 k-points): 14 s on 16 vCPUs (AMD EPYC).", "r²SCAN+rVV10 relaxation in a fixed cell, 8 runs (cell with vacuum): from 63 s (42 atoms, 8 k-points, 5 steps) to 9.2 min (56 atoms, 21 k-points, 7 steps) on 16 vCPUs (Intel Xeon), summing to 27 min.", "r²SCAN+rVV10 single point, 22 runs: from 17 s (28 atoms, 6 k-points, cell with vacuum) to 8.8 min (56 atoms, 50 k-points, cell with vacuum) on 16 vCPUs (Intel Xeon), summing to 51 min.", "r²SCAN+rVV10 single point, 2 runs: 51 s (7 atoms, 175 k-points) and 1.9 min (14 atoms, 105 k-points) on 4 vCPUs (Intel Xeon).", "r²SCAN+rVV10 single point with band energies, 3 runs (cell with vacuum): from 2.3 min (42 atoms, 15 k-points, bands at 18 k-points) to 4.6 min (56 atoms, 15 k-points, bands at 22 k-points) on 16 vCPUs (Intel Xeon), summing to 9.9 min.", "r²SCAN+rVV10 single point with band energies, 2 runs (7 atoms, bands at 1 k-point): 12 s (75 k-points) and 16 s (5×5×5 k-mesh) on 4 vCPUs (Intel Xeon).", "HSE06 single point with band energies (7 atoms, 75 k-points, bands at 1 k-point): 25 s on 16 vCPUs (Intel Xeon).", "HSE06 single point, 4 runs (cell with vacuum): from 71 s (28 atoms, 6 k-points) to 18 min (42 atoms, 8 k-points) on 16 vCPUs, summing to 26 min.", "Together these used 33 vCPU-hours and 7 s of an H100.", "These runs were for 5 cuts of its faces together."]}}